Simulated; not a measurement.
{"formula": "Tm2Zn17", "space_group": "R-3m", "property": "plasma frequency and Fermi velocity", "method": {"name": "r²SCAN", "program": "Our DFT code and BoltzTraP2 26.3.1", "known_error": "In our tests on 28 metals, its plasma frequencies missed the measured ones by 13% in the median and were mostly too high, most of all in the magnets Fe and FeSn, at 1.7 and 2.6 times the measured."}, "notes": ["BoltzTraP2 interpolated the bands from 552 irreducible k-points. The sums over the Fermi surface are at 300 K, without spin–orbit coupling. The plasma frequency is Drude's, unscreened. All electrons are taken to have one mean free path λ, which isn't calculated. Correlations that make electrons heavier are left out.", "The remaining notes are on the crystal's structure and ground state.", "Tm is calculated as trivalent, with its 4f electrons held in the core, so their moment and levels are left out. Its PAW file is pslibrary's, regenerated with an added f projector that was set by agreement with VASP."], "values": {"plasma_frequency_eV": 4.38, "rms_fermi_velocity_1e5_m_per_s": 7.44, "resistivity_times_mean_free_path_1e-16_ohm_m2": 20.0, "lowest_plasma_frequency_eV": 4.32, "highest_plasma_frequency_eV": 4.49, "resistivity_times_mean_free_path_along_best_axis_1e-16_ohm_m2": 19.6, "resistivity_times_mean_free_path_along_worst_axis_1e-16_ohm_m2": 20.2}, "structure": {"cell": {"a": 8.806, "c": 12.924}, "sites": [["Tm", "6c", 0, 0, 0.3348], ["Zn", "6c", 0, 0, 0.0997], ["Zn", "9d", 0.5, 0, 0.5], ["Zn", "18f", 0.2978, 0, 0], ["Zn", "18h", 0.1621, 0.8379, 0.486]], "relaxed_in": "r²SCAN", "starting_structure": "a measured one from the Crystallography Open Database"}, "ground_state": {"method": "r²SCAN", "program": "our DFT code", "energy_above_hull_meV_per_atom": 0, "magnetic_order_without_4f_moments": "none"}, "notes_on_the_results": {"notes": ["The plasma frequency is 4.32 eV in the ab plane and 4.49 along c, with a root mean square of 4.38. On their own k-mesh, these sums have 0.20 states per eV and atom at the Fermi level.", "The resistivity times λ is 20.2 × 10⁻¹⁶ Ω m² in the ab plane and 19.6 along c, with a harmonic mean of 20.0."]}, "run_times": {"this_property": ["Our DFT code, r²SCAN single point with band energies, 7 runs (19 atoms, 175 k-points): from 13 s (bands at 44 k-points) to 65 s (bands at 320 k-points) on 16 vCPUs (AMD EPYC), summing to 4.5 min.", "BoltzTraP2, band interpolation and Boltzmann transport, 4 runs (19 atoms, 6 bands): from 5 s (44 irreducible k-points) to 10 s (552 irreducible k-points) on 4 vCPUs (AMD EPYC), summing to 27 s.", "Together these used 74 vCPU-minutes."]}}